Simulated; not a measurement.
{"formula": "KScSe4", "space_group": "P4/nbm", "property": "band gap", "method": {"name": "HSE06, without phonons or spin–orbit coupling, but for the values that name the coupling", "program": "dft", "known_error": "In our tests on 27 semiconductors to which it gave under 1 eV, HSE06 missed the measured gap by 0.2 eV on average."}, "notes": ["HSE06's band edges were sought on its k-mesh, at points where the ground state's bands lie at or near their edges, and where its own levels pointed to a narrower gap. So a place that symmetry doesn't fix is usually taken from those bands, and is only rough.", "Coordinates of k are in the reciprocal axes of the conventional cell."], "structure": {"origin_choice": 2, "cell": {"a": 6.066, "c": 8.042}, "sites": [["K", "2a", 0.25, 0.25, 0], ["Sc", "2b", 0.25, 0.25, 0.5], ["Se", "8m", 0.11, 0.89, 0.2995]], "relaxed_in": "r²SCAN+rVV10", "starting_structure": "a calculated one, made by putting other elements into a structure from the Materials Project or the Crystallography Open Database and relaxing it with the learned potential PET-OMat"}, "values": {"band_gap_eV": 0.91, "gap_type": "indirect", "valence_top_at": "Γ", "conduction_bottom_at": "near k = (0.29, 0.29, 0)", "least_direct_gap_eV": 1.67, "least_direct_gap_at": "Γ", "band_gap_with_spin_orbit_eV": 0.9}, "ground_state": {"method": "r²SCAN+rVV10", "program": "dft", "energy_above_hull_meV_per_atom": 28, "band_gap_eV": 0.45, "magnetic_order": "none"}, "notes_on_the_results": {"notes": ["The gap with spin–orbit coupling is HSE06's, less the 0.01 eV that the coupling takes from the gap in r²SCAN on this structure."]}, "run_times": {"this_property": ["HSE06 single point with band energies (12 atoms, 64 k-points, bands at 1 k-point): 30 s on 16 vCPUs (Intel Xeon).", "r²SCAN single point, 2 runs (12 atoms): 9 s (36 k-points) and 18 s (150 k-points) on 4 vCPUs (Intel Xeon).", "r²SCAN single point with band energies (12 atoms, 72 k-points, bands at 67 k-points): 10 s on 16 vCPUs (Intel Xeon).", "r²SCAN single point with band energies (12 atoms, 72 k-points, bands at 10 k-points): 14 s on 4 vCPUs (Intel Xeon).", "r²SCAN+SOC single point with band energies (12 atoms, 64 k-points, with a search for the band edges over many further k-points): 29 s on 16 vCPUs (Intel Xeon).", "Together these used 21 vCPU-minutes.", "Of these, the runs added for a study of the band edges with spin–orbit coupling (methods run: r²SCAN, r²SCAN+SOC) used 13 vCPU-minutes.", "A calculation may also rest on runs that weren't added for it."]}}